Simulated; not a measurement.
{"formula": "KInSe2", "space_group": "C2/c", "property": "relaxed structure and ground state", "method": {"name": "rev-vdW-DF2", "program": "VASP 6.6.1", "in_general": "The crystal is relaxed with density functional theory in VASP, a plane-wave PAW code, using rev-vdW-DF2, a nonlocal van der Waals functional, with spin. DFT starts from a learned potential's guess (PET-MAD or PET-OMat) where that lies near the starting structure, and from the starting structure too where the guess goes far. A few collinear magnetic orders are tried wherever a moment survives, and the relaxation keeps the starting symmetry unless such an order lowers it. All this is at 0 K, for perfectly ordered crystals, without zero-point energy, spin–orbit coupling or a Hubbard U. VASP gives the energies, forces and stresses, and our own optimiser moves the atoms and the cell, with the stress corrected for the finite cutoff."}, "structure": {"cell": {"a": 11.505, "b": 11.498, "c": 15.698, "beta": 100.54}, "sites": [["K", "8f", 0.0309, 0.1844, 0.3856], ["K", "8f", 0.2179, 0.4381, 0.1224], ["In", "8f", 0.1001, 0.1877, 0.654], ["In", "8f", 0.1484, 0.4366, 0.8442], ["Se", "4e", 0, 0.4214, 0.25], ["Se", "4e", 0, 0.9522, 0.25], ["Se", "8f", 0.05, 0.3141, 0.9503], ["Se", "8f", 0.1953, 0.0562, 0.5501], ["Se", "8f", 0.2348, 0.1881, 0.2512]], "relaxed_in": "rev-vdW-DF2", "starting_structure": "a measured one from the Crystallography Open Database", "before_relaxation": {"space_group": "C2/c", "cell": {"a": 11.414, "b": 11.41, "c": 15.586, "beta": 100.6}, "sites": [["K", "8f", 0.0329, 0.1867, 0.3866], ["K", "8f", 0.2174, 0.4385, 0.1175], ["In", "8f", 0.1005, 0.1884, 0.656], ["In", "8f", 0.1477, 0.4368, 0.8438], ["Se", "4e", 0, 0.425, 0.25], ["Se", "4e", 0, 0.9499, 0.25], ["Se", "8f", 0.0493, 0.3126, 0.9466], ["Se", "8f", 0.2007, 0.0619, 0.5547], ["Se", "8f", 0.2372, 0.1881, 0.2497]]}}, "values": {"volume_Å3_per_atom": 31.9, "density_g_per_cm3": 4.06, "formation_energy_eV_per_atom": -0.9, "band_gap_eV": 1.41, "least_direct_gap_eV": 1.41, "magnetic_order": "none"}, "measured": ["Measured at an unlisted temperature: a = 11.414 Å, b = 11.410 Å, c = 15.586 Å and β = 100.60° (Hua Hsueh Hsueh Pao 58, 1005, 2000; COD 1526917). The relaxed volume is 2.3% larger. In the measured cell, the relaxed fractional coordinates put every atom within 0.11 Å of its measured place."], "notes_on_the_results": {"notes": ["Relaxed KInSe₂: space group C2/c, 32 atoms in the primitive cell, 31.90 Å³ per atom, 4.06 g/cm³", "Neighbours: K1 has 7 Se (6 at 3.26 to 3.44 and 1 at 4.05 Å) and 3 K (1 at 4.06, 1 at 4.07 and 1 at 4.19 Å) [1 more Se at 4.32 Å]. K2 has 6 Se at 3.34 to 3.50 Å [distorted KSe₆ trigonal prism]. In1 and In2 have 4 Se at 2.59 to 2.62 Å [InSe₄ tetrahedron, angles 102 to 114°]. Se1, Se2 and Se5 have 2 In at 2.61 to 2.62 Å (103 to 104° apart) and 4 K at 3.39 to 3.50 Å. Se3 has 2 In at 2.59 and 2.60 Å (103° apart) and 2 K at 3.26 and 3.34 Å. Se4 has 2 In at 2.61 Å (103° apart) and 3 K (1 at 3.26, 1 at 3.34 and 1 at 4.05 Å). The shortest K–In distance is 3.98 Å.", "Formation energy: −0.900 eV per atom, from bcc K (space group Im-3m), tetragonal In (space group I4/mmm) and trigonal Se (space group P3_121).", "Magnetism: no moments survive from a start with parallel spins.", "Band gap (rev-vdW-DF2): 1.41 eV, direct, at Γ. The valence bands are as high at a point near k = (0.18, 0.18, 0.03), to within 0.01 eV. Here k is in the reciprocal axes of the conventional cell."]}, "run_times": {"this_calculation": ["The learned potential PET-MAD, first guess at the structure, which DFT may not use (32 atoms): 15 s on 4 vCPUs (AMD EPYC).", "VASP, rev-vdW-DF2 single point, 2 runs (32 atoms): 3.1 min (9 k-points, spin-polarised, light settings) and 6.9 min (24 k-points) on 32 vCPUs (AMD EPYC).", "The learned potential PET-OMat, finite-difference Hessian to precondition DFT's relaxation (32 atoms): 13 s on 4 vCPUs (AMD EPYC).", "VASP, rev-vdW-DF2 relaxation (32 atoms, 9 k-points, 3 steps): 9.3 min on 32 vCPUs (AMD EPYC).", "VASP, rev-vdW-DF2 single point with band energies (32 atoms, 12 k-points, bands at 71 k-points): 30 min on 32 vCPUs (AMD EPYC).", "Together these used 26 vCPU-hours."]}}